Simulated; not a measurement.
{"material": "amorphous Si₃₈Al₂₇Mg₂₅Zr₁₀ oxide", "family": "silicate glasses and oxynitrides", "design": {"base": "Si", "second": "Zr", "second_percent": 10, "third": "Al", "third_percent": 27, "fourth": "Mg", "fourth_percent": 25, "nitrogen": 0}, "nominal_atomic_percent": {"Al": 10.33, "Mg": 9.56, "O": 61.76, "Si": 14.53, "Zr": 3.82}, "method": "One cell of this glass, which learned potentials quenched from the melt and DFT then relaxed. One cell's values scatter about the glass's. Springs kept the hot anions from pairing. So fast a quench leaves more disorder than a real glass has, and the composition may really crystallise or unmix. VASP then calculated the cells in r²SCAN+rVV10 at one k-point, without spin. A cell counts as relaxed if no force is over 0.15 eV/Å. A learned potential proposes how the ions follow a strain or a field, and directions in which it slides are pinned. That can leave one cell's modulus a fifth too high. The moduli are Voigt's averages, an upper bound. Neighbours are counted within 1.32 times the cation's usual distance to its three nearest anions, and their means are over the cations. The mean bond length averages each kind of bond's median. The formation energy is from the elements' crystals and molecules, whose runs had their own cutoff and k-meshes, with no correction. The electrons' responses are plain r²SCAN's. The spectrum is of independent electrons on a finer mesh, with the empty bands raised by HSE06's shift. Tauc's line is fitted where α is 30,000 to 200,000 per cm, and no gap is given where it ends well below the cells' lowest transitions. The index is at 633 nm, from ε∞ in a finite field, with that spectrum's dispersion.", "check_against_measurements": {"summary": "Against measurements on dense films and bulk glasses of oxides and oxynitrides, this method's mean error, and its root-mean-square error in a change, were: density 1% low and 5% (45 cases); Young's modulus 18% low and 21% (29 cases); index 1% high and 3% (34 cases); dielectric constant κ 3% low and 37% (76 cases); Tauc gap 13% low and 23% (31 cases, and 1 with no value). Over amorphous materials of all sorts, they were 1% high and 2% for 50 bond lengths, and 1% high and 13% for 53 coordination numbers. No formation energy or thermal conductivity was compared.", "properties": {"density": {"bar": "met", "least_change_taken_as_resolved": "12%"}, "Young's modulus": {"bar": "missed, with an error in a change of 21% (23% among films), against a bar of 11% and 64% for predicting no change", "least_change_taken_as_resolved": "26%"}, "refractive index": {"bar": "missed, with an error in a change of 4.1% among films, against a bar of 3.5% and 19% for predicting no change", "least_change_taken_as_resolved": "7%"}, "dielectric constant κ": {"bar": "missed, with an error in a change of 37% (45% among films), against a bar of 15% and 90% for predicting no change", "least_change_taken_as_resolved": "57%"}, "Tauc gap": {"bar": "missed, with an error in a change of 23%, against a bar of 9% and 39% for predicting no change", "least_change_taken_as_resolved": "26%"}, "mean bond length": {"bar": "missed, with an error in a change of 2.7% among films, against a bar of 2% and 22% for predicting no change", "least_change_taken_as_resolved": "4%"}, "mean coordination number": {"bar": "missed, with an error in a change of 13% (15% among films), against a bar of 10% and 69% for predicting no change", "least_change_taken_as_resolved": "17%"}}}, "atoms_in_the_cell": {"Al": 10, "Mg": 10, "O": 61, "Si": 15, "Zr": 3}, "density_g_per_cm3": 2.999, "youngs_modulus_gpa": 111.575, "mean_coordination": 4.5, "mean_bond_length_angstrom": 1.839, "formation_energy_ev_per_atom": -3.085, "static_dielectric_constant": 7.522, "refractive_index": 1.64, "tauc_gap_ev": 5.905, "bulk_modulus_gpa": 85.496, "shear_modulus_gpa": 43.499, "electronic_dielectric_constant": 2.646, "hse06_gap_between_levels_at_gamma_ev": 5.424, "failures": [], "structure_from_the_learned_potential": {"cubic_cell_side_angstrom": 10.691, "positions_angstrom": {"Al": [[3.884, 0.744, 2.633], [9.283, 2.23, 6.574], [1.121, 5.563, 2.267], [5.907, 6.599, 1.242], [7.706, 1.362, 9.291], [8.022, 6.482, 9.23], [8.977, 7.899, 6.347], [6.824, 1.034, 6.34], [3.144, 5.267, 10.669], [4.796, 2.513, 9.921]], "Mg": [[1.014, 0.107, 7.038], [2.493, 7.13, 4.863], [0.359, 8.581, 3.665], [9.678, 3.784, 0.263], [6.643, 10.015, 1.874], [4.237, 3.783, 1.904], [6.093, 9.099, 5.43], [8.485, 5.222, 2.79], [10.04, 2.685, 2.965], [10.487, 4.984, 5.521]], "O": [[6.623, 6.303, 2.872], [7.996, 1.602, 7.596], [0.959, 10.686, 10.513], [5.957, 10.289, 7.036], [0.739, 6.93, 8.915], [1.176, 1.799, 8.155], [6.585, 8.919, 3.453], [2.405, 4.346, 2.775], [9.51, 0.726, 3.364], [6.941, 4.542, 6.835], [7.519, 7.514, 5.308], [1.761, 9.057, 4.923], [0.368, 9.067, 7.452], [8.832, 7.337, 2.832], [2.046, 4.406, 7.652], [2.395, 0.873, 1.67], [4.496, 5.523, 6.996], [3.448, 1.364, 9.518], [10.422, 6.81, 6.356], [1.766, 5.315, 5.15], [3.025, 10.471, 6.752], [10.261, 3.618, 7.078], [7.527, 1.035, 1.427], [10.123, 0.821, 5.945], [4.216, 8.414, 5.338], [7.633, 6.843, 0.437], [5.943, 1.147, 9.343], [8.436, 7.602, 7.99], [3.168, 3.476, 0.15], [3.351, 6.079, 9.21], [7.999, 2.839, 10.284], [9.605, 9.105, 4.968], [2.783, 8.986, 1.06], [0.393, 9.726, 2.067], [10.573, 2.123, 1.077], [0.563, 3.605, 9.666], [4.823, 10.594, 1.387], [8.031, 3.509, 2.074], [2.291, 7.036, 6.981], [9.488, 5.535, 9.887], [0.565, 3.245, 4.401], [10.263, 4.761, 2.086], [5.934, 3.994, 4.474], [4.505, 5.579, 1.075], [6.458, 5.793, 9.015], [5.083, 3.617, 8.632], [1.305, 6.989, 3.184], [4.64, 2.255, 3.125], [5.428, 8.233, 1.023], [3.709, 0.003, 4.148], [7.648, 10.69, 5.2], [10.216, 7.562, 0.547], [8.049, 2.63, 5.374], [3.294, 3.208, 5.031], [1.434, 5.801, 0.467], [5.664, 2.913, 0.771], [8.964, 0.333, 9.867], [8.559, 5.0, 4.723], [5.376, 1.86, 5.846], [4.303, 9.312, 9.633], [8.328, 9.278, 1.218]], "Si": [[0.859, 3.395, 8.072], [8.771, 7.766, 1.217], [0.138, 6.4, 10.267], [0.771, 7.555, 7.424], [7.341, 4.106, 5.332], [7.347, 7.544, 3.687], [4.818, 2.786, 4.686], [9.221, 0.005, 4.784], [4.308, 9.258, 0.543], [3.039, 5.728, 7.691], [7.232, 2.581, 1.041], [2.023, 3.957, 4.354], [3.2, 9.677, 5.285], [5.737, 4.874, 7.902], [1.661, 10.142, 1.19]], "Zr": [[9.58, 0.289, 0.996], [1.656, 1.964, 10.388], [4.466, 0.007, 8.276]]}}, "structure_relaxed_by_dft": {"cubic_cell_side_angstrom": 10.654, "positions_angstrom": {"Al": [[3.868, 0.744, 2.623], [9.253, 2.243, 6.539], [1.117, 5.532, 2.246], [5.899, 6.572, 1.23], [7.679, 1.354, 9.261], [7.991, 6.466, 9.208], [8.948, 7.886, 6.341], [6.806, 1.034, 6.33], [3.144, 5.257, 10.62], [4.767, 2.505, 9.894]], "Mg": [[1.0, 0.119, 7.021], [2.5, 7.099, 4.82], [0.337, 8.526, 3.655], [9.644, 3.771, 0.258], [6.615, 9.973, 1.862], [4.221, 3.779, 1.909], [6.068, 9.069, 5.419], [8.45, 5.208, 2.765], [9.958, 2.676, 2.956], [10.442, 4.984, 5.487]], "O": [[6.601, 6.282, 2.866], [7.975, 1.613, 7.569], [0.964, 10.635, 10.47], [5.954, 10.246, 7.027], [0.75, 6.881, 8.864], [1.179, 1.805, 8.121], [6.567, 8.893, 3.449], [2.392, 4.312, 2.764], [9.47, 0.71, 3.335], [6.942, 4.523, 6.829], [7.49, 7.487, 5.313], [1.745, 9.018, 4.892], [0.361, 9.045, 7.437], [8.816, 7.314, 2.837], [2.061, 4.402, 7.629], [2.37, 0.86, 1.681], [4.498, 5.506, 6.949], [3.432, 1.345, 9.499], [10.389, 6.796, 6.317], [1.766, 5.292, 5.138], [3.0, 10.433, 6.726], [10.227, 3.627, 7.048], [7.494, 1.017, 1.418], [10.087, 0.828, 5.917], [4.205, 8.377, 5.314], [7.62, 6.792, 0.45], [5.92, 1.147, 9.313], [8.412, 7.596, 7.983], [3.163, 3.466, 0.144], [3.369, 6.082, 9.171], [7.969, 2.831, 10.257], [9.564, 9.066, 4.96], [2.777, 8.931, 1.067], [0.376, 9.669, 2.058], [10.522, 2.117, 1.074], [0.561, 3.606, 9.633], [4.799, 10.565, 1.366], [7.994, 3.475, 2.108], [2.299, 7.03, 6.939], [9.45, 5.507, 9.839], [0.529, 3.24, 4.381], [10.216, 4.75, 2.048], [5.886, 4.003, 4.482], [4.489, 5.567, 1.082], [6.423, 5.788, 8.998], [5.058, 3.6, 8.597], [1.304, 6.954, 3.164], [4.629, 2.25, 3.121], [5.434, 8.209, 1.01], [3.709, 0.007, 4.139], [7.615, 0.006, 5.18], [10.193, 7.531, 0.535], [8.022, 2.631, 5.334], [3.258, 3.165, 5.031], [1.443, 5.774, 0.457], [5.634, 2.909, 0.777], [8.939, 0.319, 9.817], [8.523, 5.007, 4.696], [5.354, 1.847, 5.845], [4.27, 9.261, 9.583], [8.295, 9.238, 1.21]], "Si": [[0.864, 3.403, 8.037], [8.754, 7.733, 1.218], [0.147, 6.366, 10.219], [0.778, 7.536, 7.386], [7.312, 4.107, 5.311], [7.326, 7.516, 3.692], [4.792, 2.775, 4.686], [9.187, 0.003, 4.762], [4.295, 9.218, 0.532], [3.046, 5.727, 7.653], [7.198, 2.566, 1.053], [2.002, 3.927, 4.342], [3.182, 9.639, 5.263], [5.722, 4.859, 7.878], [1.65, 10.085, 1.191]], "Zr": [[9.551, 0.276, 0.991], [1.646, 1.957, 10.354], [4.444, 0.008, 8.241]]}}, "run_times": ["melt and quench on the learned potential PET-MAD-S 1.6 (with VASP's single points, to correct its pressure), 6 runs (97 to 102 atoms): 3,013 to 6,127 s each on 4 vCPUs (AMD EPYC, Intel Xeon).", "r²SCAN+rVV10 relaxation in VASP, 6 runs (97 to 102 atoms): 266 to 375 s each on 16 vCPUs (AMD EPYC, Intel Xeon).", "r²SCAN response to a field in VASP, 4 runs (97 to 102 atoms): 890 to 1,208 s each on 16 vCPUs (AMD EPYC, Intel Xeon).", "r²SCAN+rVV10 force constants in VASP, 4 runs (97 to 102 atoms): 561 to 685 s each on 16 vCPUs (AMD EPYC).", "r²SCAN+rVV10 elastic constants in VASP, 6 runs (97 to 102 atoms): 545 to 1,034 s each on 16 vCPUs (AMD EPYC, Intel Xeon).", "HSE06 levels in VASP, 4 runs (97 to 102 atoms): 90 to 153 s each on 16 vCPUs (AMD EPYC, Intel Xeon).", "r²SCAN optical spectrum in VASP, 4 runs (97 to 102 atoms): 332 to 514 s each on 16 vCPUs (AMD EPYC, Intel Xeon)."]}